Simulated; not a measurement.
{"formula": "Ta6Nb5Al", "space_group": "Immm", "property": "optical response and colour of a metal", "method": {"name": "r²SCAN", "program": "dft", "known_error": "In our tests on 21 metals, its reflectance near 633 nm missed the measured one by 4 percentage points in the median, but by 19 to 28 in copper, TiN and AuAl₂, and in an earlier test by 38 in VN."}, "notes": ["The spectrum is that of independent particles, without local fields or spin–orbit coupling. The free electrons' damping isn't calculated, but taken as 0.1 eV. The transitions between bands are smeared by 0.1 eV, and their lifetimes, which would smooth peaks and dips, are left out.", "A reflectance is a flat surface's at normal incidence, and the colour is that of its mirror reflection in daylight. They and ε are means over polarisations. The film is free-standing and has that mean ε, and the sunlight is AM1.5G. The sphere is far smaller than the wavelength, and a value for a range is a mean over photon energy.", "The lowest plasmon is taken as the first energy at which ε₁ rises through zero with an ε₂ under 2, or under 5 if that zero is sharp. The strongest peak of energy loss can lie far higher. Over 8 eV ε₁ often grazes zero, so the plasmon can be many eV wide, and another zero could have counted. Its energy hasn't been tested against measurement."], "values": {"unscreened_plasma_energy_of_free_electrons_eV": 3.26, "least_unscreened_plasma_energy_over_polarisations_eV": 2.75, "polarisation_of_plasmon_and_onset": "along c", "lowest_plasmon_eV": 21.11, "interband_onset_eV": null, "reflectance_percent": {"450 nm": 49, "550 nm": 54, "633 nm": 64, "650 nm": 67}, "permittivity_at_633_nm": {"ε1": -9.2, "ε2": 15}, "interband_ε2": {"0.5 eV": 156, "0.75 eV": 117, "1 eV": 72, "1.25 eV": 46, "1.5 eV": 28, "2 eV": 15, "3 eV": 15, "5 eV": 16}, "plasmonic_quality_−ε1/ε2_at_633_nm": 0.61, "colour_CIELAB": {"L*": 79, "a*": 5, "b*": 6, "C*": 7}, "sunlight_absorbed_by_an_opaque_piece_percent": 32, "daylight_through_a_10_nm_film_percent": 28, "width_of_hyperbolic_range_eV": 0.0, "absorption_of_a_small_sphere_in_water_um2_per_um3": {"400 to 700 nm": 16, "700 to 1350 nm": 2.8}, "mean_interband_ε2_from_800_to_2500_nm": 78}, "structure": {"cell": {"a": 4.648, "b": 9.342, "c": 9.855}, "sites": [["Ta", "4g", 0, 0.2566, 0], ["Ta", "8l", 0, 0.2486, 0.3335], ["Nb", "2b", 0, 0.5, 0.5], ["Nb", "4i", 0, 0, 0.1686], ["Nb", "4j", 0.5, 0, 0.3297], ["Al", "2c", 0.5, 0.5, 0]], "relaxed_in": "r²SCAN", "starting_structure": "a calculated one from the Alexandria database"}, "ground_state": {"method": "r²SCAN", "program": "dft", "energy_above_hull_meV_per_atom": 61, "magnetic_order": "none"}, "notes_on_the_results": {"notes": ["The free electrons' plasma energy is 3.26 eV (2.7 along a, 3.4 along b and 3.6 along c). The plasmon is given for light polarised along c, where the crystal conducts best. That polarisation's ε₁ first rises through zero at 2.71 eV, but with an ε₂ of 15 that is too damped to count as a plasmon. The lowest zero that is sharp, or has little loss, is the plasmon at 21.11 eV.", "For light polarised along c, the ε₂ of the transitions between bands is already over 1 at 0.3 eV, the lowest energy that is looked at, so no onset is given. A clear window, in which it stays under 1 just above the plasmon, is looked for only where the plasmon lies under 5 eV.", "The absorption of a small sphere of it in water has no strong, clear peak between 0.5 and 5 eV, but rises to 33 μm² per μm³ by 5 eV. The sphere's plasmon needs ε₁ near −3.5 and a small ε₂.", "From 3.70 eV to 4.76 eV, ε₁ is negative for one polarisation and positive for another, and that is the widest of several such stretches. But to count as hyperbolic it has to be larger in size than ε₂ in both, and no such range is 0.05 eV wide. Within that stretch it comes nearest at 3.99 eV, where ε is −1.1 + 15i along a, 0.22 + 15i along b and 1.1 + 15i along c."]}, "run_times": {"this_property": ["r²SCAN single point with independent-particle optics (12 atoms, 320 k-points, 80-point k-mesh for the optics, 192 bands, k·p interpolation between the k-points): 2.2 min on 4 vCPUs (AMD EPYC)."]}}